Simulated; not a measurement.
{"property": "how strain changes a hop's barrier", "host": "zircon-type HfSiO4", "formula": "HfSiO4", "defect": "an interstitial Mo", "symbol": "Mo_i", "method": "Plane-wave PAW DFT, in a supercell of 180 sites with one k-point away from Γ, Gaussian smearing of 0.01 eV and no symmetry, at 0 K and without vibrations, dispersion or spin–orbit coupling. The starts are the lowest form and the highest saddle of the lowest path for long-range travel that a search with elastic bands had found in r²SCAN, without strain and with an older build. r²SCAN relaxed the atoms to 0.005 eV/Å without strain, and to 0.01 at each strain of the series. The saddle, to twice those forces, came from a minimum-mode search that tested its curvature and order once but not its ends, and was mostly followed by relaxations across that mode and our own Newton steps along it. HSE06 and PBEsol each moved the atoms again, without strain. Each method has its own lattice and elastic constants, and its cutoff's middle is 570 eV in r²SCAN, 510 eV in HSE06 and 510 eV in PBEsol. Each relaxed cell was searched for lower electronic states, with an open shell's net spin held. A strained one starts from the unstrained structure and magnetic order, so another form may come lower under strain. Dipoles come from the stress less the perfect supercell's, averaged over the defect's own symmetry. Charged formation energies have Kumagai and Oba's correction, with r²SCAN's static permittivity and its slope in the strain. Their dipoles take the band edge's own slope, in place of the program's estimated offset. A barrier is a plain difference of energies.", "known_error": "This kind missed its check against measurements. The main methods missed five measured migration volumes, all small, by 93% of their mean size on average. Only one was in a host with a gap, germanium, where r²SCAN has the right sign but over twice the size. No saddle's anisotropy was checked. A migration volume can depend on the supercell's size, mostly in oxides and Ge. In r²SCAN a larger supercell changed 13 of 77 migration volumes by over 10% and 0.5 Å³, with a median of 19% among those. Ten of them were among the 32 in oxides, and two among the five in Ge.", "definitions": "Strain and stress are positive in tension. The conventional cell's a lies along x and its b in the plane of x and y, and tensors are listed as xx, yy, zz, yz, xz and xy. The elastic dipole is minus the formation energy's slope in the strain, with the atoms' chemical potentials fixed. The relaxation volume is that energy's slope in the pressure, where 1 Å³ is 6.24 meV/GPa. It's the crystal's change of volume at a fixed number of sites. An atom's listed neighbours are only its nearest, and may leave out bonds that are over about a tenth longer. A charged defect's values depend on where its electrons go, and have the Fermi level tied to the valence band's top unless they name the conduction band. Where a strain splits either edge, dipoles and slopes take its mean. The barrier is the saddle's energy over the lowest form's, which needn't lie beside it, and leaves out the defect's formation. The migration dipole is the saddle's less the mean over the lowest form's orientations, and a positive migration volume means that pressure raises the barrier. Under biaxial strain the crystal is a film on the named plane with a free face, and under uniaxial stress a bar along the named direction with free sides, both by linear elasticity. Slopes are for the printed orientation under each equivalent plane or direction. The series takes at each sign the one that lowers the energy most, as if the defect could turn, and does so for the form and the saddle separately, so it gives the easiest copy of this hop, which needn't be enough for long-range travel. The barrier's slopes hold only while a strain splits the lowest form's orientations by less than kT.", "notes": ["This charge needn't be the stable one at a given Fermi level.", "Without strain, one such path runs only along one line, or any equivalent one, and the search found none as low that spreads further.", "All the methods share a supercell and k-point that needn't have the host's symmetry. Where an unpaired electron has nearly equal orbitals to choose from, that can pick one or turn the dipole."], "host_crystal": {"space_group": "I4_1/amd", "a_b_c_Å": {"r²SCAN": [6.581, 6.581, 5.971], "HSE06": [6.591, 6.591, 5.958], "PBEsol": [6.582, 6.582, 5.965]}, "volume_per_atom_Å3": {"r²SCAN": 10.78, "HSE06": 10.78, "PBEsol": 10.77}, "bulk_modulus_GPa": {"r²SCAN": 235, "HSE06": 231, "PBEsol": 226}, "elastic_constants_in_r²SCAN_GPa": {"C11": 448, "C12": 69, "C13": 156, "C33": 501, "C44": 117, "C66": 53}, "band_gap_eV": {"r²SCAN": 5.99, "HSE06": 7.24, "PBEsol": 5.37}, "gap_under_pressure_meV_per_GPa": {"r²SCAN": 24.8, "HSE06": 24.6, "PBEsol": 22.8}}, "lowest_form": {"charge": 2, "net_spin_μB": 2, "structure_in_r²SCAN": {"point_group_within_0.04_Å": "2", "in_words": "One Mo lies between the sites, with 6 O at 2.08 to 2.15 Å, 2 Si at 2.58 to 2.59 Å and 2 Hf at 2.72 Å. The host's other largest moves are O by 0.40 Å, O by 0.39 Å, O by 0.31 Å and O by 0.30 Å. The largest moments, in μB, are 1.53 on Mo.", "nearest_atoms_Å": ["Mo 0.00 0.00 0.00", "O -2.04 0.34 0.28", "O 2.04 0.33 -0.28", "O 0.42 1.43 1.53", "O -0.42 1.43 -1.54", "O 0.41 -1.74 1.19", "O -0.40 -1.74 -1.19", "Si 1.86 1.64 0.73", "Si -1.85 1.65 -0.74", "Hf 1.80 -1.88 -0.80", "Hf -1.80 -1.88 0.80"]}, "Bader_charges_and_volumes_in_r²SCAN": "Mo +1.44 e and 11.8 Å³; the perfect host's Hf +2.81 e and 9.4 Å³; the perfect host's O -1.53 e and 13.1 Å³; the perfect host's Si +3.32 e and 2.8 Å³", "elastic_dipole_eV": {"r²SCAN": [26.4, 13.7, 12.9, 0.0, 2.4, 0.0], "HSE06": [25.7, 12.9, 12.8, 0.0, 2.3, 0.0], "PBEsol": [23.8, 11.7, 12.2, 0.0, 2.5, 0.0]}, "relaxation_volume_Å3": {"r²SCAN": 12.5, "HSE06": 12.4, "PBEsol": 11.7}, "relaxation_volume_with_the_Fermi_level_at_the_conduction_band_Å3": {"r²SCAN": 20.5, "HSE06": 20.3, "PBEsol": 19.0}}, "saddle": {"charge": 2, "net_spin_μB": 2, "structure_in_r²SCAN": {"point_group_within_0.04_Å": "1", "in_words": "One Mo lies between the sites, with 5 O at 2.03 to 2.23 Å, 1 Si at 2.60 Å, 1 Hf at 2.61 Å, 1 Si at 2.85 Å and 1 Hf at 2.88 Å. The host's other largest moves are O by 0.38 Å and Hf by 0.34 Å. The largest moments, in μB, are 1.54 on Mo.", "nearest_atoms_Å": ["Mo 0.00 0.00 0.00", "O 1.92 -0.62 0.27", "O -0.62 1.83 -0.64", "O -1.90 -0.44 0.80", "O -0.51 -1.70 -1.15", "O 0.38 1.52 1.59", "Si -1.88 -1.78 -0.19", "Hf 1.80 1.87 -0.22", "Si 1.70 -1.86 1.34", "Hf -1.86 1.74 1.34"]}, "Bader_charges_and_volumes_in_r²SCAN": "Mo +1.44 e and 12.2 Å³", "elastic_dipole_eV": {"r²SCAN": [27.1, 25.2, 10.3, -2.3, 2.6, -2.6], "HSE06": [26.8, 24.6, 10.0, -2.4, 2.7, -2.5], "PBEsol": [24.2, 21.7, 9.4, -2.5, 2.6, -1.7]}, "relaxation_volume_Å3": {"r²SCAN": 15.3, "HSE06": 15.5, "PBEsol": 14.1}, "relaxation_volume_with_the_Fermi_level_at_the_conduction_band_Å3": {"r²SCAN": 23.3, "HSE06": 23.3, "PBEsol": 21.4}}, "hop": {"largest_moves_between_its_ends": "Mo by (0.1, 0.2, -0.8) Å", "barrier_eV": {"r²SCAN": 1.08, "HSE06": 1.09, "PBEsol": 1.03}, "migration_dipole_eV": {"r²SCAN": [7.1, 5.2, -2.7, -2.3, 2.6, -2.6], "HSE06": [7.5, 5.3, -2.8, -2.4, 2.7, -2.5], "PBEsol": [6.5, 3.9, -2.8, -2.5, 2.6, -1.7]}, "migration_volume_Å3": {"r²SCAN": 2.8, "HSE06": 3.1, "PBEsol": 2.4}, "slopes_of_the_barrier": {"meV_per_%_of_biaxial_strain": {"(0 0 1)": {"r²SCAN": -139, "HSE06": -146, "PBEsol": -121}}, "meV_per_%_of_strain_under_uniaxial_stress": {"[1 0 0]": {"r²SCAN": -76, "HSE06": -81, "PBEsol": -71}, "[0 1 0]": {"r²SCAN": -56, "HSE06": -58, "PBEsol": -44}}}, "classical_rates_with_an_assumed_prefactor_of_1e13_per_s": {"at_400_°C": {"log10_of_hops_per_s": {"r²SCAN": 4.9, "HSE06": 4.9, "PBEsol": 5.3}, "factor_at_1_GPa_of_pressure": {"r²SCAN": 0.74, "HSE06": 0.72, "PBEsol": 0.77}, "range_of_the_methods_in_decades": 0.4}}}, "agreement_of_the_methods": "Each of the defect's volumes and slopes has 3 methods. Of the 8 that aren't close to zero, they agree on every sign, and their range is a median 11% of the largest size.", "series_in_r²SCAN": {"hydrostatic_pressure": {"volume_change_%": [-1.5, 0.0, 1.5], "pressure_GPa": [3.67, 0.0, -3.39], "lowest_form": {"mean_distance_from_Mo_to_its_6_nearest_O_Å": [2.118, 2.123, 2.128]}, "saddle": {"mean_distance_from_Mo_to_its_5_nearest_O_Å": [2.101, 2.104, 2.106]}, "barrier_eV": [1.137, 1.079, 1.014]}, "biaxial_strain_on_(0 0 1)": {"strain_%": [-2.0, -1.0, 0.0, 1.0, 2.0], "stress_GPa": [-9.27, -4.41, 0.0, 3.98, 7.53], "volume_change_per_unit_strain": 1.38, "lowest_form": {"mean_distance_from_Mo_to_its_6_nearest_O_Å": [2.109, 2.116, 2.123, 2.13, 2.138]}, "saddle": {"mean_distance_from_Mo_to_its_5_nearest_O_Å": [2.1, 2.102, 2.104, 2.106, 2.11]}, "barrier_eV": [1.338, 1.214, 1.079, 0.936, 0.787]}, "uniaxial_stress_along_[1 0 0]_unless_another_is_named": {"strain_%": [-1.0, 0.0, 1.0], "stress_GPa": [-4.13, 0.0, 3.83], "volume_change_per_unit_strain": 0.65, "lowest_form": {"direction": ["[0 1 0]", null, "[1 0 0]"], "mean_distance_from_Mo_to_its_6_nearest_O_Å": [2.12, 2.123, 2.126]}, "saddle": {"direction": ["[0 1 0]", null, "[1 0 0]"], "mean_distance_from_Mo_to_its_5_nearest_O_Å": [2.104, 2.104, 2.105]}, "barrier_eV": [1.196, 1.079, 1.06]}}, "run_times": ["r²SCAN relaxation and search for lower states of the perfect supercell, in the DFT code (180 atoms): 201 s on 16 vCPUs (AMD EPYC).", "r²SCAN relaxation and search for lower states, in the DFT code (181 atoms): 504 s on 16 vCPUs (AMD EPYC 9755).", "r²SCAN relaxations and searches for lower states under strain of the perfect supercell, in the DFT code, 4 runs (180 atoms): 239 to 641 s each on 16 vCPUs (AMD EPYC).", "r²SCAN relaxations and searches for lower states under strain, in the DFT code (181 atoms): 3,600 s on 16 vCPUs (AMD EPYC 9755).", "r²SCAN saddle search and search for lower states, in the DFT code (181 atoms): 2,814 s on 16 vCPUs (AMD EPYC 9755).", "r²SCAN saddle searches and searches for lower states under strain, in the DFT code (181 atoms): 4,356 s on 16 vCPUs (AMD EPYC).", "HSE06 relaxation and search for lower states of the perfect supercell, in the DFT code (180 atoms): 38 s on one H200.", "HSE06 relaxation and search for lower states, in the DFT code (181 atoms): 50 s on one H100.", "HSE06 saddle search and search for lower states, in the DFT code (181 atoms): 222 s on one H100.", "PBEsol relaxation and search for lower states of the perfect supercell, in the DFT code (180 atoms): 111 s on 8 vCPUs (AMD EPYC).", "PBEsol relaxation and search for lower states, in the DFT code (181 atoms): 539 s on 8 vCPUs (AMD EPYC 9755).", "PBEsol saddle search and search for lower states, in the DFT code (181 atoms): 996 s on 8 vCPUs (AMD EPYC 9755)."]}